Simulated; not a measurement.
{"formula": "MnCu5In2", "space_group": "P4/mmm", "property": "electric field gradients and quadrupole couplings", "method": {"name": "r²SCAN", "program": "dft", "known_error": "In our tests on 74 crystals, none a known magnet or with a U, 83 quadrupole couplings lay typically 10% from the measured ones, but small ones can be far off, and in four salts with nearly degenerate d orbitals Fe's Mössbauer splittings were mostly 1.6 to 3 times too large."}, "notes": ["The gradients are for atoms at rest. Vzz is the tensor's principal value of largest size. A coupling is the size of eQVzz/h, for the isotope's tabulated quadrupole moment Q (Stone, IAEA, INDC(NDS)-0833, 2021). A site's number counts its element's sites in the structure's order.", "Spin–orbit coupling is left out, which can move the gradients at and beside In. In our tests it moved some heavy elements' by next to nothing, and Bi's in Bi₂Se₃ by over half.", "At Mn, In1 and In2, a coarser mesh of k-points may change the gradient by up to a quarter, or by 0.04 × 10²¹ V/m² where it is small.", "The gradients are those of the magnetic state, whose order, uneven filling of the orbitals or slight distortion can give a site a gradient or an asymmetry that the structure's symmetry forbids. Where it makes a site's atoms differ, the largest is given. An NQR line leaves out the hyperfine field of that order, which would split it.", "The remaining notes are on the crystal's structure and ground state.", "r²SCAN can give a metal moments that are too large, or that the real one lacks, and can choose the wrong order."], "caution": "Some of these results are doubtful; see the notes after them.", "structure": {"cell": {"a": 4.362, "c": 6.008}, "sites": [["Mn", "1a", 0, 0, 0], ["Cu", "1d", 0.5, 0.5, 0.5], ["Cu", "4i", 0, 0.5, 0.2564], ["In", "1b", 0, 0, 0.5], ["In", "1c", 0.5, 0.5, 0]], "relaxed_in": "r²SCAN", "starting_structure": "a calculated one from the Open Quantum Materials Database"}, "values": {"sites": {"Mn": {"Vzz_1e21_V_per_m2": -0.54, "asymmetry": 0.0, "isotope": "55Mn", "quadrupole_coupling_size_MHz": 4.32, "highest_NQR_line_MHz": 1.3}, "Cu1": {"Vzz_1e21_V_per_m2": 0.61, "asymmetry": 0.0, "Vzz_axis": "along c", "isotope": "63Cu", "quadrupole_coupling_size_MHz": 3.22, "highest_NQR_line_MHz": 1.61}, "Cu2": {"Vzz_1e21_V_per_m2": 0.45, "asymmetry": 0.79, "Vzz_axis": "at right angles to c", "isotope": "63Cu", "quadrupole_coupling_size_MHz": 2.37, "highest_NQR_line_MHz": 1.3}, "In1": {"Vzz_1e21_V_per_m2": -4.22, "asymmetry": 0.0, "isotope": "115In", "quadrupole_coupling_size_MHz": 78.8, "highest_NQR_line_MHz": 13.1}, "In2": {"Vzz_1e21_V_per_m2": 2.76, "asymmetry": 0.0, "isotope": "115In", "quadrupole_coupling_size_MHz": 51.6, "highest_NQR_line_MHz": 8.6}}}, "ground_state": {"method": "r²SCAN", "program": "dft", "energy_above_hull_meV_per_atom": 54, "magnetic_order": "antiferromagnetic"}, "notes_on_the_results": {"notes": ["At Cu1, a coarser mesh of k-points changes the gradient by 11%.", "At Cu2, a coarser mesh of k-points changes the gradient by 14%.", "By Löwdin's projections, Cu1's d orbitals hold 9.79 electrons, and dxy + dx²−y² − (dxz + dyz)/2 − dz² is 0.00, with z along the axis of Vzz; Cu2's d orbitals hold 9.77 electrons, and dxy + dx²−y² − (dxz + dyz)/2 − dz² is +0.01, with z along the axis of Vzz. These counts move charge from anions to cations, so they compare only between sites with like neighbours, and to about 0.03 electron. A positive imbalance makes Vzz more positive, but uneven p orbitals, which aren't counted, often outweigh it.", "The remaining notes are on the crystal's structure and ground state.", "Against the structure on which the magnetic orders were first compared, the lowest one's relaxation strains the crystal by up to 1.0%."]}, "run_times": {"this_property": ["r²SCAN single point with electric field gradients, 2 runs (16 atoms, spin-polarised): 20 s (384 k-points) and 30 s (864 k-points) on 16 vCPUs (AMD EPYC).", "r²SCAN single point (16 atoms, 384 k-points, spin-polarised): 25 s on 16 vCPUs (AMD EPYC).", "Together these used 20 vCPU-minutes."]}}